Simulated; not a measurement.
{"formula": "K2CoCr4O14·2H2O", "space_group": "P-1", "property": "band gap and magnetic moments under pressure", "method": {"name": "r²SCAN+U (U = 2.3 eV on Co and 1 eV on Cr), from cells of slightly less and more volume with the shape and atoms relaxed, at 0 K", "program": "dft", "known_error": "In our tests of r²SCAN on nine mostly stiff crystals without moments, the gap's dE/d ln V was on average 1.0 eV from the measured one and its dE/dP 7 meV per GPa, though a soft crystal's error per GPa can be many times that, and those tests say nothing of a magnet's slopes."}, "notes": ["The remaining notes are on the crystal's structure and ground state.", "In our tests on oxides, the gap in r²SCAN with a U missed measured ones by 0.5 eV on average, and was about as often too wide as too narrow.", "r²SCAN+U can choose the wrong magnetic order, or give one to a crystal that really has none."], "caution": "Some of these results are doubtful; see the notes after them.", "values": {"gap_slope_with_pressure_meV_per_GPa": -40.1, "gap_slope_with_log_volume_eV": 1.03, "least_direct_gap_slope_with_log_volume_eV": 0.96, "log_moment_slope_with_log_volume": -0.04, "hydrostatic_bulk_modulus_GPa": 25.6}, "structure": {"cell": {"a": 6.751, "b": 7.704, "c": 7.839, "alpha": 88.67, "beta": 81.05, "gamma": 64.08}, "sites": [["K", "2i", 0.2943, 0.2578, 0.3275], ["Co", "1a", 0, 0, 0], ["Cr", "2i", 0.2562, 0.7979, 0.3381], ["Cr", "2i", 0.276, 0.4984, 0.8388], ["O", "2i", 0.0313, 0.7888, 0.4269], ["O", "2i", 0.164, 0.7176, 0.9213], ["O", "2i", 0.1526, 0.4768, 0.6887], ["O", "2i", 0.2055, 0.9499, 0.1833], ["O", "2i", 0.2446, 0.0474, 0.8318], ["O", "2i", 0.2775, 0.3456, 0.9834], ["O", "2i", 0.3707, 0.8599, 0.4734], ["O", "2i", 0.4434, 0.5622, 0.252], ["H", "2i", 0.1867, 0.096, 0.7252], ["H", "2i", 0.2606, 0.1537, 0.8856]], "relaxed_in": "r²SCAN+U (U = 2.3 eV on Co and 1 eV on Cr)", "starting_structure": "a calculated one from the Materials Project"}, "ground_state": {"method": "r²SCAN+U", "program": "dft", "energy_above_hull_meV_per_atom": 2, "band_gap_eV": 2.14, "magnetic_order": "ferromagnetic", "kind_of_order_is_decided_in_this_method": false}, "notes_on_the_results": {"notes": ["With 2% less and more volume (steps of 0.02 in ln V), and the shape and atoms relaxed, in the same magnetic order, the pressure changes by +0.55 and −0.47 GPa, which is a bulk modulus of 25.6 GPa. Each 1% of volume changes a by 0.55%, b by 0.16% and c by 0.39%, and the angles too.", "The r²SCAN+U gap changes by −21 meV when squeezed and by +20 meV when stretched, so dE/d ln V is 1.03 eV and dE/dP is −40.1 meV per GPa.", "The least direct gap changes by −20 meV when squeezed and by +18 meV when stretched, so its dE/d ln V is 0.96 eV and its dE/dP is −37.4 meV per GPa.", "The integral of the spin density's size, which is 0.12 μB per atom, changes by +0.08% when squeezed and by −0.07% when stretched, so d ln m/d ln V is −0.04. The net moment doesn't change.", "A slope of under 1 eV in the volume is within the method's error, so even its sign is unsure.", "The remaining notes are on the crystal's structure and ground state.", "The magnetic order is undecided, since the lowest states are too close to rank with confidence."]}, "run_times": {"this_property": ["r²SCAN+U relaxation in a fixed cell, 11 runs (27 atoms, 120 k-points, spin-polarised): from 76 s (2 steps) to 3.9 min (7 steps) on 16 vCPUs (AMD EPYC), summing to 29 min.", "r²SCAN+U single point with band energies, 3 runs (27 atoms, 120 k-points, bands at 77 k-points, spin-polarised): 48 to 55 s each on 16 vCPUs (AMD EPYC), summing to 2.6 min.", "Together these used 8.5 vCPU-hours."]}}